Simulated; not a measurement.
{"formula": "UMn2", "space_group": "Fd-3m", "property": "relaxed structure and formation energy", "method": {"name": "r²SCAN", "program": "dft", "known_error": "On compounds of Pa to Cm in our tests, with or without rVV10, it missed over 50 measured formation enthalpies by 0.07 to 0.08 eV per atom and 147 volumes by 2.2% on average."}, "notes": ["The values with spin–orbit coupling rest on a further run, with no atom moved and the spins started along c. All the others leave it out. With Pa to Cm we haven't tested the coupling's effect on the formation energy, which can differ much between functionals.", "The hull is built from a list of measured and predicted phases of these elements, in the same method. Most of those were relaxed by a learned potential and then loosely by DFT, which in a few left the potential's cell as it was.", "In our tests the cohesive energies of 22 transition metals missed by 0.4 eV per atom on average, and a compound carries its elements' errors in proportion.", "In our tests the cohesive energies of Th to Cm missed by up to 1 eV per atom.", "The states at the Fermi level are averaged over about 0.1 eV.", "A partly filled 5f shell has several states in r²SCAN, and a calculation can end in one that is up to 0.1 eV per atom above the lowest, with another gap and another ranking of the magnetic orders. In our tests, r²SCAN's volumes for metals with moments on uranium ran from 4% too small to 7% too large.", "The moments on uranium are the spins alone, without the orbital moment, which opposes the spin and is usually as large or larger. The real moments on uranium, and their order, may be quite different, and in many such metals they vanish.", "Uranium has no stable isotope, so this crystal is radioactive.", "DFT can miss strong correlation in the 5f bands of uranium, so the real states at the Fermi level may be quite different.", "r²SCAN can give a metal moments that are too large, or that the real one lacks, and can choose the wrong order.", "r²SCAN's large moments on Mn made several metals' volumes over 5% too large in our tests."], "caution": "Some of these results are doubtful; see the notes after them.", "values": {"formation_energy_eV_per_atom": 0.047, "energy_above_hull_meV_per_atom": 121, "cohesive_energy_eV_per_atom": 3.93, "band_gap_eV": 0.0, "states_at_fermi_level_per_eV_per_atom": 1.01, "unenhanced_sommerfeld_coefficient_mJ_per_K2_per_mol_of_atoms": 2.39, "density_g_per_cm3": 11.83, "volume_Å3_per_atom": 16.28, "magnetic_order": "ferrimagnetic", "kind_of_order_is_decided_in_this_method": true, "net_moment_μB_per_formula_unit": 2.9, "formation_energy_with_spin_orbit_eV_per_atom": 0.018, "band_gap_with_spin_orbit_eV": 0.0, "states_at_fermi_level_with_spin_orbit_per_eV_per_atom": 1.1, "dimensions_of_bonding": 3, "is_polar": false, "nearest_neighbours_Å": {"Mn–Mn": 2.58, "U–Mn": 3.03}, "neighbours": {"U": "12 Mn at 3.03 Å and 4 U at 3.17 Å", "Mn": "6 Mn at 2.58 Å and 6 U at 3.03 Å [icosahedron]"}, "lowest_mixture_of_other_formulas": [{"formula": "UMn", "space_group": "Fd-3m", "share_of_atoms": 0.667, "formation_energy_eV_per_atom": -0.112, "structure_is_from": "Alexandria"}, {"formula": "Mn", "share_of_atoms": 0.333}], "energy_above_that_mixture_meV_per_atom": 121}, "measured": ["Measured at an unlisted temperature: a = 7.163 Å (Marpoe and Lander, Solid State Communications 26, 599, 1978; COD 1538764). The relaxed volume is 6.3% larger.", "The calculation began from the structure of COD 1522356 (Journal of the Less-Common Metals 107, 243, 1985).", "Measured: band gap 0 eV (MgCu2 type, metallic, no gap).", "Measured: density 12.57 g/cm³ (C15).", "Measured: volume 15.36 Å³/atom (diffraction).", "Measured: volume 15.31 Å³/atom (diffraction)."], "structure": {"origin_choice": 2, "cell": {"a": 7.31}, "sites": [["U", "8a", 0.125, 0.125, 0.125], ["Mn", "16d", 0.5, 0.5, 0.5]], "relaxed_in": "r²SCAN", "before_relaxation": {"source": "a measured one from the Crystallography Open Database", "space_group": "Imma", "cell": {"a": 4.816, "b": 5.248, "c": 7.182}, "sites": [["U", "4e", 0, 0.25, 0.6345], ["Mn", "4a", 0, 0, 0], ["Mn", "4c", 0.25, 0.25, 0.25]]}}, "notes_on_the_results": {"notes": ["DFT reaches this structure both by itself and after a learned potential has taken the relaxation's first steps. No distortion of lower symmetry was looked for, except any that an order of spins or orbitals brings, so the crystal may be unstable against one.", "Its volume ends 8% larger than in the measured structure from which it began, which is beyond the usual error.", "The crystal's relaxation began in space group Imma with 6 atoms in the primitive cell, and ended within 0.03 Å of the higher symmetry of space group Fd-3m.", "The formation energy is relative to α-U and antiferromagnetic δ-Mn (lower in r²SCAN than its usual form).", "Another structure of this formula, one built by analogy in space group P6_3/mmc, lies 17 meV per atom above the crystal.", "The relaxed crystal is itself among the listed phases, one from the Materials Project, and the Materials Project or the COD lists a sample in its space group."]}, "run_times": {"relaxation_and_ground_state": ["r²SCAN single point, 12 runs (spin-polarised): from 14 s to 2.4 min (both of those: 6 atoms, 8×8×8 k-mesh, light settings) on 4 vCPUs (AMD EPYC), summing to 11 min.", "r²SCAN single point (12 atoms, 256 k-points, spin-polarised, light settings): 67 s on 16 vCPUs (AMD EPYC).", "r²SCAN relaxation, 4 runs (6 atoms, spin-polarised): from 53 s (7×7×7 k-mesh, 5 steps) to 3.6 min (891 k-points, 8 steps) on 16 vCPUs (AMD EPYC), summing to 9.4 min.", "r²SCAN relaxation, 2 runs (6 atoms, spin-polarised): 41 s (144 k-points, 2 steps) and 99 s (192 k-points, 5 steps) on 4 vCPUs (AMD EPYC).", "r²SCAN single point with band energies (6 atoms, 1,024 k-points, bands at 96 k-points, spin-polarised): 36 s on 4 vCPUs (AMD EPYC).", "r²SCAN single point with density of states (6 atoms, 6×6×6 k-mesh, 12×12×12 k-mesh for the density of states, spin-polarised): 25 s on 4 vCPUs (AMD EPYC).", "r²SCAN+SOC single point with density of states (6 atoms, 6×6×6 k-mesh, 12×12×12 k-mesh for the density of states): 57 s on 16 vCPUs (AMD EPYC).", "Together these used 4.0 vCPU-hours."]}}